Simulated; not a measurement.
{"reaction": "[Cu(H₂O)₄]⁺ + C₃H₅NO₂S²⁻ ⇌ [Cu(C₃H₅NO₂S)(H₂O)]⁻ + 3 H₂O", "what": "Binding of C₃H₅NO₂S²⁻, to give Cu(I) with 1 × L-cysteinate, at a net charge of −1", "ligand": {"name": "L-cysteinate", "as_a_neutral_molecule": "C₃H₇NO₂S", "SMILES_without_its_movable_protons,_and_with_its_donors_numbered": "[NH2:1][C@@H](C[S-:4])C([O-:2])=[O:3]"}, "about": "An equilibrium in water at 25 °C and infinite dilution, of the sort that decides what wet etches, cleans and polishes dissolve and keep in solution. A complex here has one central atom, and is given in its lowest form found, with whatever number of bound waters that has. Ions and ligands are crossed to fill series, so many of these species would really precipitate, polymerise or react further, or form too slowly to be seen, and none of that is considered.", "series": ["Binding of C₃H₅NO₂S²⁻, to give M(I) with 1 × L-cysteinate, at a net charge of −1", "Binding of L, with a charge of −2, to give Cu(I) with 1 × L, at a net charge of −1", "Binding of C₃H₅NO₂S²⁻, to give Cu(I) with n × L-cysteinate, at a net charge of +1 − 2n"], "method": {"solvent": "There are two models of the water, both inside a continuum. The fuller one gives each solute 12 explicit outer waters, beyond any that are bound to its centre. The other has no outer waters. The continuum has no hydrogen bonds, and hydrates small or highly charged ions too weakly, so without outer waters a reaction that neutralises charge is often too favourable by many powers of ten.", "structures": "The learned potential OrbMol-v2, with a cheap continuum and corrections from DFT, searched the number of bound waters, the donors, the protons' places, the shape and the conformation. The lowest forms were then relaxed in B3LYP-D4 by PySCF, in C-PCM water with SMD's radii, with def2-SVP on H to F, def2-TZVP on heavier atoms (less the main groups' f functions), and diffuse functions on N, chalcogens and halogens. They were ranked by their free energy in ωB97M-V, the main method, less 8 kJ/mol for each bound water, which is our estimate of its gain from outer waters. The lowest was given outer waters, as were any close second and any likely form with one or two more bound waters, which may last only among outer ones. The lowest of those was then taken, by that method and the potential's vibrations, or by DFT's own where those were in doubt. It's used in every method. The model with no outer waters uses the form from which that cluster was begun, which needn't be its own lowest. Except under its clusters, a species is described below as it is with no outer waters.", "outer_waters": "The learned potential searched about 250 arrangements of the outer waters on that form, and B3LYP-D4 relaxed the whole of the likeliest cluster in which the solute keeps its protons and ligands. Its vibrations are from one-sided differences of DFT's forces, less the potential's estimate of their anharmonic error. A solute X has the chemical potential of X(H₂O)₁₂, less that of (H₂O)₁₂ at a twelfth of the liquid's concentration. One minimum so stands for the liquid's many arrangements. Bound waters may come off as it relaxes, which leaves more than 12 outer ones, and those further ones are subtracted at water's own chemical potential. The solute's conformation isn't searched again among the waters, so it may keep an inner hydrogen bond that they would really open. A free ligand, or an ion with only water's ligands, usually has the mean of two or three independent searches. Any CCSD(T) value with outer waters is ωB97M-V's, plus what CCSD(T) changes in the reaction without them, in which each proton is for this counted as H₃O⁺ less H₂O. There is none if a species has another form among the waters.", "free_energies": "All methods share the terms for nuclear motion: a rigid rotor with B3LYP-D4's unscaled harmonic vibrations, from differences of its forces, with Grimme's free-rotor entropy for modes under about 100 cm⁻¹. Small imaginary wavenumbers, which waters' nearly free turns often give, count as real. The terms include the spin's multiplicity and the symmetry number, which for a complex and its clusters is that of its donors on the nearest ideal polyhedron, halved if it's chiral and its ligand isn't. A linear complex has the whole molecule's, if that is larger. Other forms, conformers and orbital degeneracy aren't counted. Solutes are at 1 mol/L, and water is the pure liquid.", "energies": "Final energies are single points by PySCF, in the def2-TZVPD basis with density fitting, in SMD's continuum of water at 25 °C, with SMD18's radii for Br and I and at least 2 Å for each metal. Elements past Kr have def2's scalar-relativistic core potentials, and there is no other relativity, no spin–orbit coupling and no counterpoise correction. The second continuum is C-PCM, with 1.2 times the van der Waals radii (1.32 Å for H, and at least 2.4 Å for metals) and no surface tensions. The values in a vacuum are on the same structures. There most ions with two or more negative charges don't bind their last electrons, which only the basis holds in. CCSD(T) is a composite estimate of its basis limit in a vacuum, with ωB97M-V's solvation energy added: Hartree–Fock in quadruple zeta, MP2's correlation extrapolated from triple and quadruple zeta (both by PySCF), and Psi4's DLPNO-CCSD(T) less its local MP2 in triple zeta, with its normal cut-offs, but for a tight one on pairs and looser ones on triples. The bases are jun-cc-pV(n+d)Z for H, B to F and Al to Cl, cc-pwCVnZ for the d block, and aug-cc-pwCVnZ less its highest diffuse shell for the heavier p block, with core potentials from Cu on. The d block's outer cores and the heavier p block's d shells are correlated, and other cores are frozen. On 14 small reactions of ours, the local approximation was 0.014 eV (0.6% of their mean size) from canonical CCSD(T) on average, and at most 0.04 eV (3%), and bound every complex a little too weakly.", "water": "With outer waters, a water molecule's chemical potential is the step from (H₂O)₁₂ to (H₂O)₁₃, by the means of about 16 searches of each. Without them, it's that of one molecule in the continuum, at 55.34 mol/L.", "properties": "Charges, spins and Wiberg's bond orders are of ωB97M-V's orbitals in SMD, in intrinsic atomic orbitals that are built on the free atoms' Hartree–Fock orbitals. The frontier levels are that calculation's too, where the lowest empty one is often a diffuse state, and the dipole is about the centre of mass.", "tests": "Of 464 species that were searched again with twice the starts, 13 came out over 14 kJ/mol lower with outer waters, which is 2.5 powers of ten in a constant, and 13 as much higher. The largest fall was 25 kJ/mol. Of 925 searches of outer waters on ions that had several, 1 ended over 25 kJ/mol above their middle one, or the lower of two. Such a stray is left out, but wouldn't be noticed in a complex with a ligand, which nearly always has only one. In 189 reactions with no outer waters, ωB97M-V/def2-QZVPPD was 2.9 kJ/mol from the main method on average (4.2% of their free energies' mean size). In 189 reactions with no outer waters, ωB97M-V by Psi4 was 0.9 kJ/mol from the main method on average (1.3% of their free energies' mean size).", "runs": "The runs below include those on rival forms, whose warnings needn't apply to the forms that are used."}, "results": [{"model": "with 12 outer waters", "equation": "[Cu(H₂O)₄]⁺ + C₃H₅NO₂S²⁻ ⇌ [Cu(C₃H₅NO₂S)(H₂O)]⁻ + 3 H₂O", "known_error": "Against 553 binding constants that were measured, or follow from measured constants, ωB97M-V's values with 12 outer waters were 2.5 powers of ten off on average (50% of their mean size), with a mean error of +1.8. The other methods' average misses were: PBE0-D3(BJ) 3.3, r²SCAN-D4 2.9, CCSD(T) 2.5 (on 131). Between like-charged cases that differ only in the ion or the ligand, the 2741 changes were off by 67% of their measured mean size, and 92% of the 1754 of a power of ten or more had the right sign. Within one oxidation state, the 2708 changes were off by 67% of their measured mean size, and 92% of the 1736 of a power of ten or more had the right sign. The check of ωB97M-V, whose marks were 2 powers of ten, 50% and 85%, was missed. For the 172 with a ligand that we class, like this one, as binding by two donors, the mean error was +2.3, with a standard deviation of 1.8. For the 7 with this case's charges, the mean error was +0.3, with a standard deviation of 2.8. For the 5 with this ion, the mean error was −1.1, with a standard deviation of 1.3. For the 2 with this ligand, the mean error was +4.0.", "scatter": "Independent searches of one solute's outer waters scatter by about 6 kJ/mol, which here is a standard deviation of about 1.4 in the value.", "log₁₀ K of binding": {"ωB97M-V": 12.7, "PBE0-D3(BJ)": 13.9, "r²SCAN-D4": 15.2, "CCSD(T)": 15.9}, "agreement": "The 4 methods agree in sign, and span 3.2, or 25% of ωB97M-V's value. They share the structures and the model of the water, whose errors aren't in that spread."}, {"model": "with no outer waters", "equation": "[Cu(H₂O)₄]⁺ + C₃H₅NO₂S²⁻ ⇌ [Cu(C₃H₅NO₂S)(H₂O)]⁻ + 3 H₂O", "known_error": "Against 553 binding constants that were measured, or follow from measured constants, ωB97M-V's values with no outer waters were 9.3 powers of ten off on average (185% of their mean size), with a mean error of +9.3. The other methods' average misses were: PBE0-D3(BJ) 10.0, r²SCAN-D4 10.1, LC-ωPBE-D3(BJ) 10.4, CCSD(T) 9.1 (on 188). Between like-charged cases that differ only in the ion or the ligand, the 2741 changes were off by 121% of their measured mean size, and 93% of the 1754 of a power of ten or more had the right sign. Within one oxidation state, the 2708 changes were off by 120% of their measured mean size, and 93% of the 1736 of a power of ten or more had the right sign. The check of ωB97M-V, whose marks were 2 powers of ten, 50% and 85%, was missed. For the 172 with a ligand that we class, like this one, as binding by two donors, the mean error was +9.8, with a standard deviation of 4.6. For the 7 with this case's charges, the mean error was +9.1, with a standard deviation of 3.3. For the 5 with this ion, the mean error was +1.9, with a standard deviation of 2.8. For the 2 with this ligand, the mean error was +17.9.", "log₁₀ K of binding": {"ωB97M-V": 23.4, "PBE0-D3(BJ)": 25.3, "r²SCAN-D4": 26.5, "LC-ωPBE-D3(BJ)": 27.0, "CCSD(T)": 26.5}, "agreement": "The 5 methods agree in sign, and span 3.6, or 15% of ωB97M-V's value. They share the structures and the model of the water, whose errors aren't in that spread.", "in_another_continuum": {"ωB97M-V in C-PCM": 21.8}}], "free_energy's_parts_kJ_per_mol": {"ωB97M-V energy in a vacuum": -738.6, "ωB97M-V SMD solvation": 626.2, "B3LYP-D4 nuclear motion, with spin and symmetry": -21.0, "total with no outer waters": -133.4, "ωB97M-V change to the model with outer waters": 60.7, "total with 12 outer waters": -72.7}, "species": [{"species": "[Cu(H₂O)₄]⁺", "spin": "singlet", "coordination_number": 4, "shape": "tetrahedral", "bonds_to_the_centre": [{"donor": "H₂O", "B3LYP-D4_lengths_Å": [2.13, 2.135, 2.158, 2.171], "ωB97M-V_bond_orders": [0.12, 0.11, 0.1, 0.1]}], "ωB97M-V_charges_e": {"Cu": 0.76, "H₂O, on average": 0.06}, "most_positive_proton": {"on": "O", "ωB97M-V_charge_e": 0.43, "B3LYP-D4_bond_length_Å": 0.97}, "ωB97M-V_levels_eV": {"highest filled": -8.526, "lowest empty": 0.333}, "ωB97M-V_dipole_D": 4.19, "ωB97M-V_SMD_solvation_energy_kJ_per_mol": -285.2, "CCSD_T1_diagnostic": 0.0129, "B3LYP-D4_zero_point_energy_kJ_per_mol": 247.7, "B3LYP-D4_symmetric_stretch_of_the_bonds_to_the_centre_cm⁻¹": 277, "symmetry_number": 12, "searched": {"relaxations by the learned potential": 264, "constitutions ranked by DFT": 9, "forms that DFT began to relax": 6}, "other_forms": [{"form": "[Cu(H₂O)₃]⁺", "spin": "singlet", "shape": "T-shaped", "donors": {"H₂O": 3}, "free_energy_above_it_with_no_outer_waters_kJ_per_mol": {"ωB97M-V": -3.2, "PBE0-D3(BJ)": -3.8, "r²SCAN-D4": -4.4, "LC-ωPBE-D3(BJ)": -6.5}}, {"form": "[Cu(H₂O)₂]⁺", "spin": "singlet", "shape": "linear", "donors": {"H₂O": 2}, "free_energy_above_it_with_no_outer_waters_kJ_per_mol": {"ωB97M-V": -0.9, "PBE0-D3(BJ)": -2.3, "r²SCAN-D4": 0.8, "LC-ωPBE-D3(BJ)": -6.2}}], "forms_compared_with_outer_waters": {"about": "Each is from its own search, and as DFT left it. Their free energies are by ωB97M-V and the learned potential's vibrations, and are unsure by about 10 kJ/mol. ", "forms": [{"form": "[Cu(H₂O)₄]⁺", "spin": "singlet", "shape": "tetrahedral", "donors": {"H₂O": 4}, "free_energy_kJ_per_mol": 0}, {"form": "[Cu(H₂O)₃]⁺", "spin": "singlet", "shape": "trigonal planar", "donors": {"H₂O": 3}, "free_energy_kJ_per_mol": 6}]}, "its_clusters_with_outer_waters": [{"hydrogen_bonds_given_to_the_outer_waters": 8, "hydrogen_bonds_taken_from_them": 4, "ωB97M-V_charge_on_them_e": 0.31, "B3LYP-D4_bonds_to_the_centre_Å": {"H₂O": [2.062, 2.175, 2.176, 2.201]}, "ωB97M-V_chemical_potential_less_that_with_no_outer_waters_kJ_per_mol": -1.8}, {"hydrogen_bonds_given_to_the_outer_waters": 8, "hydrogen_bonds_taken_from_them": 4, "ωB97M-V_charge_on_them_e": 0.32, "B3LYP-D4_bonds_to_the_centre_Å": {"H₂O": [2.064, 2.183, 2.183, 2.208]}, "ωB97M-V_chemical_potential_less_that_with_no_outer_waters_kJ_per_mol": -3.8}]}, {"species": "C₃H₅NO₂S²⁻", "spin": "singlet", "most_positive_proton": {"on": "N", "ωB97M-V_charge_e": 0.281, "B3LYP-D4_bond_length_Å": 1.023}, "ωB97M-V_most_negative_donor's_charge_e": -0.82, "ωB97M-V_levels_eV": {"highest filled": -6.963, "lowest empty": 1.142}, "ωB97M-V_dipole_D": 2.19, "ωB97M-V_SMD_solvation_energy_kJ_per_mol": -797.3, "CCSD_T1_diagnostic": 0.015, "B3LYP-D4_zero_point_energy_kJ_per_mol": 223.6, "symmetry_number": 1, "searched": {"relaxations by the learned potential": 176, "constitutions ranked by DFT": 1, "forms that DFT began to relax": 3}, "its_clusters_with_outer_waters": [{"hydrogen_bonds_given_to_the_outer_waters": 0, "hydrogen_bonds_taken_from_them": 9, "ωB97M-V_charge_on_them_e": -0.79, "ωB97M-V_chemical_potential_less_that_with_no_outer_waters_kJ_per_mol": -64.3}, {"hydrogen_bonds_given_to_the_outer_waters": 0, "hydrogen_bonds_taken_from_them": 9, "ωB97M-V_charge_on_them_e": -0.76, "ωB97M-V_chemical_potential_less_that_with_no_outer_waters_kJ_per_mol": -60.7}, {"hydrogen_bonds_given_to_the_outer_waters": 0, "hydrogen_bonds_taken_from_them": 8, "ωB97M-V_charge_on_them_e": -0.76, "ωB97M-V_chemical_potential_less_that_with_no_outer_waters_kJ_per_mol": -59.5}]}, {"species": "[Cu(C₃H₅NO₂S)(H₂O)]⁻", "spin": "singlet", "coordination_number": 3, "shape": "distorted T-shaped", "opposite_each_other": ["H₂O and thiol S of C₃H₅NO₂S"], "bonds_to_the_centre": [{"donor": "amine N of C₃H₅NO₂S", "B3LYP-D4_lengths_Å": [2.189], "ωB97M-V_bond_orders": [0.09]}, {"donor": "thiol S of C₃H₅NO₂S", "B3LYP-D4_lengths_Å": [2.209], "ωB97M-V_bond_orders": [0.39]}, {"donor": "H₂O", "B3LYP-D4_lengths_Å": [2.038], "ωB97M-V_bond_orders": [0.14]}], "ωB97M-V_charges_e": {"Cu": 0.62, "C₃H₅NO₂S": -1.71, "H₂O": 0.08}, "most_positive_proton": {"on": "O", "ωB97M-V_charge_e": 0.435, "B3LYP-D4_bond_length_Å": 0.971}, "ωB97M-V_levels_eV": {"highest filled": -7.467, "lowest empty": 0.647}, "ωB97M-V_dipole_D": 17.26, "ωB97M-V_SMD_solvation_energy_kJ_per_mol": -363.9, "CCSD_T1_diagnostic": 0.0175, "B3LYP-D4_zero_point_energy_kJ_per_mol": 293.9, "symmetry_number": 1, "searched": {"relaxations by the learned potential": 220, "constitutions ranked by DFT": 32, "forms that DFT began to relax": 9}, "other_forms": [{"form": "[Cu(C₃H₆NO₂S)(OH)]⁻", "spin": "singlet", "shape": "linear", "donors": {"thiol S of C₃H₆NO₂S": 1, "OH": 1}, "the_ligands'_movable_protons_are_on": {"amine N": 1}, "free_energy_above_it_with_no_outer_waters_kJ_per_mol": {"ωB97M-V": 3.4, "PBE0-D3(BJ)": -4.1, "r²SCAN-D4": -8.8, "LC-ωPBE-D3(BJ)": -2.2}}], "B3LYP-D4_harmonic_wavenumbers_cm⁻¹": "43 60 70 98 107 120 176 248 270 305 328 368 401 447 514 541 551 602 666 801 852 898 963 985 1077 1163 1194 1258 1321 1340 1417 1446 1553 1578 1586 2991 3044 3114 3490 3570 3754 3826", "B3LYP-D4_atoms_Å": "Cu 0.000 0.000 0.000; N -1.609 1.475 -0.164; C -1.741 1.715 -1.610; C -0.358 1.899 -2.252; S 0.779 0.459 -2.015; C -2.572 0.601 -2.288; O -3.116 -0.271 -1.558; O -2.685 0.668 -3.544; H -2.503 1.169 0.221; H -1.357 2.345 0.310; H -2.309 2.648 -1.798; H -0.485 2.078 -3.328; H 0.106 2.801 -1.822; O -0.087 -0.927 1.813; H 0.353 -1.791 1.860; H -0.992 -1.084 2.128", "forms_compared_with_outer_waters": {"about": "Each is from its own search, and as DFT left it. Their free energies are by ωB97M-V and the learned potential's vibrations, and are unsure by about 10 kJ/mol. ", "forms": [{"form": "[Cu(C₃H₅NO₂S)(H₂O)]⁻", "spin": "singlet", "shape": "trigonal planar", "donors": {"amine N of C₃H₅NO₂S": 1, "thiol S of C₃H₅NO₂S": 1, "H₂O": 1}, "free_energy_kJ_per_mol": 0}, {"form": "[Cu(C₃H₆NO₂S)(OH)]⁻", "spin": "singlet", "shape": "linear", "donors": {"thiol S of C₃H₆NO₂S": 1, "OH": 1}, "the_ligands'_movable_protons_are_on": {"amine N": 1}, "free_energy_kJ_per_mol": 2}]}, "its_clusters_with_outer_waters": [{"hydrogen_bonds_given_to_the_outer_waters": 3, "hydrogen_bonds_taken_from_them": 8, "ωB97M-V_charge_on_them_e": -0.35, "B3LYP-D4_bonds_to_the_centre_Å": {"amine N of C₃H₅NO₂S": [2.057], "thiol S of C₃H₅NO₂S": [2.316], "H₂O": [2.041]}, "ωB97M-V_chemical_potential_less_that_with_no_outer_waters_kJ_per_mol": -30.7}], "the_first_cluster's_B3LYP-D4_atoms_Å": "Cu 0.000 0.000 0.000; N -0.085 -0.477 -1.999; C -1.199 0.283 -2.592; C -2.464 0.167 -1.732; S -2.227 0.636 0.037; C -0.775 1.732 -2.880; O -1.695 2.573 -3.112; O 0.456 1.993 -2.930; H 0.769 -0.308 -2.532; H -0.291 -1.481 -2.049; H -1.454 -0.126 -3.590; H -3.251 0.791 -2.172; H -2.811 -0.876 -1.768; O 1.865 2.906 -0.725; O 1.268 -0.118 1.595; H 2.449 2.186 -0.394; H 1.429 2.540 -1.524; H 1.025 -0.970 2.046; H 1.007 0.620 2.210; O 0.353 -2.472 2.547; H -0.516 -2.480 2.075; H 0.129 -2.481 3.490; O -1.355 4.832 -1.460; H -1.090 4.374 -0.631; H -1.487 4.096 -2.098; O 0.445 2.020 3.017; H 1.159 2.542 3.414; H 0.123 2.561 2.253; O -0.427 3.270 0.700; H -0.984 2.504 0.416; H 0.432 3.133 0.220; O -1.132 4.389 -5.126; H -0.158 4.452 -5.003; H -1.391 3.792 -4.385; O -1.953 -2.379 1.020; H -2.119 -1.421 0.799; H -2.794 -2.722 1.362; O 0.933 6.122 -2.225; H 0.102 5.673 -1.920; H 1.552 6.029 -1.485; O -1.058 -3.378 -1.439; H -1.377 -3.076 -0.558; H -0.350 -4.009 -1.240; O -2.176 2.853 -7.114; H -1.735 3.468 -6.472; H -2.694 3.428 -7.697; O -3.642 1.707 -4.960; H -3.032 1.968 -4.237; H -3.212 2.064 -5.766; O 1.501 4.228 -4.192; H 1.397 4.936 -3.514; H 1.147 3.425 -3.741; O 3.458 0.824 0.236; H 4.152 1.114 0.847; H 2.779 0.391 0.803"}], "run_times": ["a search by a learned potential (OrbMol-v2, with a cheap continuum), with single points by B3LYP-D4 in C-PCM water in PySCF, 3 runs (3 to 16 atoms): 18 to 118 s each on 8 vCPUs (AMD EPYC).", "relaxation of the likeliest forms by B3LYP-D4 in C-PCM water, in PySCF, 3 runs (3 to 13 atoms): 17 to 305 s each on 4 vCPUs (AMD EPYC).", "a search by a learned potential (OrbMol-v2, with a cheap continuum), with single points and forces by B3LYP-D4 in C-PCM water in PySCF (13 atoms): 83 s on 8 vCPUs (AMD EPYC).", "vibrations by B3LYP-D4 in C-PCM water, in PySCF, 5 runs (3 to 13 atoms): 5 to 234 s each on 4 vCPUs (AMD EPYC).", "def2-TZVPD single points in PySCF, in four functionals in SMD water, and in ωB97M-V also in C-PCM and a vacuum, 11 runs (3 to 16 atoms): 11 to 483 s each on 4 vCPUs (AMD EPYC, Intel Xeon).", "a search of outer waters by a learned potential (OrbMol-v2, with a cheap continuum), 10 runs (46 to 55 atoms): 539 to 1,288 s each on 32 vCPUs (AMD EPYC, Intel Xeon).", "relaxation with outer waters by B3LYP-D4 in C-PCM water, in PySCF, 10 runs (46 to 55 atoms): 387 to 1,597 s each on 16 vCPUs (AMD EPYC, Intel Xeon).", "def2-TZVPD single points in PySCF, in three functionals in SMD water, 9 runs (46 to 52 atoms): 637 to 1,791 s each on 16 vCPUs (AMD EPYC, Intel Xeon).", "vibrations with outer waters by B3LYP-D4 in C-PCM water, in PySCF, 12 runs (48 to 55 atoms): 1,053 to 2,790 s each on 32 vCPUs (AMD EPYC, Intel Xeon).", "a search by a learned potential (OrbMol-v2, with a cheap continuum), with single points and forces by B3LYP-D4 in C-PCM water in PySCF (22 atoms): 416 s on 16 vCPUs (AMD EPYC).", "relaxation of the likeliest forms by B3LYP-D4 in C-PCM water, in PySCF (22 atoms): 764 s on 8 vCPUs (Intel Xeon).", "vibrations by B3LYP-D4 in C-PCM water, in PySCF, 2 runs (16 atoms): 303 to 340 s each on 16 vCPUs (AMD EPYC, Intel Xeon).", "a search for forms with more bound waters by a learned potential (OrbMol-v2, with a cheap continuum), with single points by B3LYP-D4 in C-PCM water in PySCF (19 atoms): 44 s on 8 vCPUs (Intel Xeon).", "def2-TZVPD single points in PySCF, in three functionals in SMD water (55 atoms): 1,114 s on 32 vCPUs (Intel Xeon)."]}